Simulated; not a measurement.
{"formula": "Tl2YbP4O12", "space_group": "I-4", "property": "refractive index and optical absorption", "method": {"name": "r²SCAN by independent particles, moved to HSE06's gap, without excitons, local fields, phonons or spin–orbit coupling", "program": "dft"}, "notes": ["Coordinates of k are in the reciprocal axes of the conventional cell.", "The remaining notes are on the crystal's structure and ground state.", "r²SCAN binds trivalent Yb too weakly, by about 0.6 eV for each Yb atom beyond its usual error, and divalent YbCl₂ by 0.4, in our tests against measurement.", "r²SCAN puts ytterbium's filled 4f states too high, so the real gap may be much wider than r²SCAN's."], "caution": "Some of these results are doubtful; see the notes after them.", "structure": {"cell": {"a": 7.545, "c": 9.939}, "sites": [["Tl", "4e", 0, 0, 0.1662], ["Yb", "2c", 0, 0.5, 0.25], ["P", "8g", 0.1577, 0.2141, 0.5295], ["O", "8g", 0.0485, 0.8112, 0.5709], ["O", "8g", 0.1216, 0.6765, 0.0514], ["O", "8g", 0.1862, 0.7399, 0.3438]], "relaxed_in": "r²SCAN", "starting_structure": "a guess, made by putting other elements into another crystal's structure, and relaxing or resizing it with learned potentials"}, "values": {"refractive_index_at_589_nm": null, "onset_of_direct_absorption_at_1_per_μm_eV": null}, "ground_state": {"method": "r²SCAN", "program": "dft", "energy_above_hull_meV_per_atom": 31, "magnetic_order": "none"}, "notes_on_the_results": {"notes": ["The unshifted direct gap is under 0.15 eV. The dipoles grow as one over that gap, and a shift doesn't shrink them, so the absorption near the edge can be far too high. So none of the figures in these notes is given as a value.", "Optical spectrum by independent particles, in the DFT code with r²SCAN, without excitons, local fields, phonons or spin–orbit coupling. Every transition is moved up by 1.57 eV, which makes the least direct gap 1.67 eV, as in HSE06. The band gap in HSE06 is 1.65 eV, and without phonons nothing is absorbed between the two.", "The transition across r²SCAN's least direct gap, at a point near k = (0.78, 0, 0), is forbidden or nearly so: its Kane energy 2|p|²/m is under 0.01 eV. No transition at that point up to 3.0 eV higher has a mean Kane energy of 1 eV. But absorption is strong just above that gap, from transitions at other k-points, so this one doesn't describe the edge, which is given no Kane energy.", "Averaged over polarisations, absorption reaches 1 per μm (10⁴ cm⁻¹) at 1.67 eV, which is 0.02 eV above the band gap of 1.65 eV, and 10 per μm at 1.67 eV. At 589 nm (2.10 eV) it is 19 per μm.", "Up to 9 eV, the mean ε₂, smoothed by 0.1 eV, has 5 peaks, of which the lowest in energy and the most prominent are 5.4 at 1.8 eV, 0.43 at 3.7 eV, 3.1 at 6.9 eV and 3.7 at 8.6 eV.", "With the ions held, the mean permittivity is 3.87 in the static limit, for a long-wave index of 1.97 and a birefringence of 0.155. At 589 nm the mean refractive index is 0.96 (1.22 across c and 0.72 along c), with a birefringence of 0.495. That photon's energy lies above the direct gap, so the index there is the real part of a complex one, and can change fast with the wavelength. The mean index doesn't rise from 656 nm to 486, where it is 1.76 and 1.45, so it has no Abbe number.", "Sunlight (AM1.5G) offers 24.0 mA/cm² above the band gap of 1.65 eV, of which a film 500 nm thick on a mirror, with no reflection at its front, absorbs 22.0. With only the radiative loss of a perfect absorber with that gap, the film's efficiency would be 27.4%.", "The shift exceeds the gap that it corrects, so the strength of the absorption near the edge is uncertain. Local fields, which are strong in a molecule or a molecular ion, would lower the index most along its bonds, and can halve the birefringence. With Tl, spin–orbit coupling could lower the edge by anything from almost nothing to about 1.2 eV, and no value from this spectrum is corrected for that. If p, d or f levels of Tl form a band edge, spin–orbit coupling mixes them, which can brighten a weak or forbidden transition, though not one that parity forbids. r²SCAN misplaces the f levels of Yb, so the transitions from or to them are unreliable.", "The remaining notes are on the crystal's structure and ground state.", "Spin–orbit coupling takes the ground state's density of states at the Fermi level from 0.00 to 1.20 per eV per atom."], "on_the_method": {"known_error": "Our tests don't cover a spectrum that fails its checks."}}, "run_times": {"this_property": ["HSE06 single point with band energies (19 atoms, 4×4×4 k-mesh, bands at 1 k-point): 2.0 min on 16 vCPUs (Intel Xeon).", "r²SCAN single point with independent-particle optics (19 atoms, 192 k-points, 48-point k-mesh for the optics, 136 bands, k·p interpolation between the k-points): 15 s on 16 vCPUs (AMD EPYC).", "r²SCAN single point with independent-particle optics (19 atoms, 192 k-points, 1 k-point for the optics, 28 empty bands): 43 s on 16 vCPUs (Intel Xeon).", "Together these used 47 vCPU-minutes."]}}